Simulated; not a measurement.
{"material": "Ag(111) on LaScO₃(010) (orthorhombic perovskite structure)", "family": "metal films on oxides and halides", "design": {"metal": "Ag(111)", "substrate": "LaScO3(010)"}, "interface": "Ag(111) on LaScO₃(010) (orthorhombic perovskite structure)", "metal_structure": "fcc", "model": "A clean film on a clean face, at 0 K. It is strained to a common cell with at least six of its atoms to a layer, and never to a smaller one or a multiple of that, even where the two lattices match, so it usually meets the face at many different sites. The work of adhesion is the work to part them, or twice the metal's surface energy if that is less. The contact angle follows from it by the Young–Dupré equation.", "method": "r²SCAN+rVV10 with PAW at 450 eV, in the DFT code. The learned potential PET-MAD searched for the face's reconstruction and the film's placing, and DFT relaxed the lowest that it found, with the ceramic's lower half held and the film's outer layers rigid. There is no dipole correction. The ceramic's surface energy is that of the lowest reconstruction that PET-MAD found in short searches of the face's smallest cell and of larger ones, by r²SCAN+rVV10, with its own PAW datasets and a smooth cutoff centred on 540 eV. It was relaxed on the slab's top, and the underside's share was taken off, so that the value is for a slab with it on both faces. A longer search might lower it. Each material's crystal, the ceramic's surface energy, the metal's and an insulator's band edges were calculated once beforehand, and aren't among this design's timed runs. The crystals and edges are from the DFT code, and a surface energy whose method isn't given above is from the DFT code.", "check_against_measurements": {"summary": "The work of adhesion was compared with published wetting, mostly read at second hand (Harding 1970, Ogino 1973, Li 1992, Gladkikh 2015, and others). Nearly all is of liquid drops, whose works were divided by 0.78, the median ratio of the liquids' measured tensions to the calculated surface energies. On 46 pairs, changes were 0.73 J/m² off, against 0.84 for predicting none, but changes of substrate alone were no better than predicting none, and Fe, Co and Ni on silica came out about 1 J/m² too low. So the least change is supported only for a change of metal. A single contact angle, fitted to all pairs, does better, at 0.60. Pairs that reacted in the laboratory were left out, though some are allowed here, such as Ti on MgO. The angle was not scored, and the height and the barrier are unchecked. Three pairs that were found later, on Y₂O₃ and BaTiO₃, were missed by 0.4 to 0.6 J/m², and leave those figures nearly as they are. Only 16 of the listed crystals were compared, so the rest are unchecked, as are films of Sb, Bi and compounds.", "properties": {"work of adhesion": {"bar": "missed, with an error in a change of 0.73 J/m² where at most 0.45 was allowed, and 73% of signs right where 80% were needed", "least_change_taken_as_resolved": "0.8 J/m²"}}, "failed": {"a work of adhesion's change between two substrates": "an error in a change of 0.68 J/m², against a bar of 0.45 and 0.60 for predicting no change"}}, "warnings": ["This face is polar, so half of its outermost plane was moved to the slab's other side. A real one may be compensated otherwise."], "caution": "Some of these results are doubtful; see the notes after them.", "work_of_adhesion_J_per_m2": null, "work_to_part_J_per_m2": null, "work_to_part_before_sides_relax_J_per_m2": null, "work_to_part_by_PET_MAD_J_per_m2": null, "given_back_as_sides_relax_J_per_m2": null, "contact_angle_degrees": null, "metal_surface_energy_J_per_m2": 1.24, "ceramic_surface_energy_mean_of_both_faces_J_per_m2": 1.75, "first_layer_above_highest_ceramic_atom_angstrom": 2.09, "first_layer_to_nearest_ceramic_atom": {"Ag–Sc": {"least_angstrom": 2.76, "mean_angstrom": 3.16, "film_atoms": 14, "film_atoms_near_the_least": 8, "near_means_within_angstrom": 0.35}, "Ag–O": {"least_angstrom": 2.3, "mean_angstrom": 3.03, "film_atoms": 14, "film_atoms_near_the_least": 5, "near_means_within_angstrom": 0.35}, "Ag–La": {"least_angstrom": 3.82, "mean_angstrom": 4.31, "film_atoms": 14, "film_atoms_near_the_least": 5, "near_means_within_angstrom": 0.35}}, "in_the_top_angstrom_of_a_cell_of_the_bare_face": "1 Sc and 2 O, for the reconstruction under the film", "area_angstrom2": 98.2, "film_principal_strains": [0.029, -0.0526], "angle_as_laid_between_film_shortest_in_plane_bond_and_face_shortest_repeat_degrees": 0.0, "k_mesh": [5, 2, 1], "electron_barrier_with_HSE06_edges_eV": null, "ceramic_HSE06_gap_on_its_mesh_eV": 5.86, "barrier_range_over_the_middle_atoms_eV": null, "barrier_definition": "The bulk's HSE06 conduction edge, lined up on the electrostatic potential at the slab's middle atoms, less the slab's r²SCAN+rVV10 Fermi level. The range is the span of those atoms' line-ups. That span is between single sites of a thin, relaxed slab, and isn't the mean's error. In 173 test designs the innermost atoms alone moved the mean by at most about 0.25 eV.", "bulk_HSE06_and_r2SCAN_edges_seconds_on_16_CPUs": 309, "crystals": ["LaScO₃ is indexed in Pnma, with a = 5.776 Å, b = 8.071 Å, c = 5.665 Å, as DFT relaxed it. It started from the Crystallography Open Database's entry 1532823, which PET-MAD relaxed first."], "structure_relaxed_by_PET_MAD": {"cell_angstrom": [[5.665, 0.0, 0.0], [0.0, 17.327, 0.0], [0.0, 0.0, 36.548]], "elements": ["Sc", "Sc", "Sc", "O", "O", "O", "O", "O", "O", "La", "La", "La", "La", "La", "La", "O", "O", "O", "O", "O", "O", "O", "O", "O", "O", "O", "O", "Sc", "Sc", "Sc", "Sc", "Sc", "Sc", "O", "O", "O", "O", "O", "O", "La", "La", "La", "La", "La", "La", "O", "O", "O", "O", "O", "O", "O", "O", "O", "O", "O", "O", "Sc", "Sc", "Sc", "Sc", "Sc", "Sc", "O", "O", "O", "O", "O", "O", "La", "La", "La", "La", "La", "La", "O", "O", "O", "O", "O", "O", "O", "O", "O", "O", "O", "O", "Sc", "Sc", "Sc", "Sc", "Sc", "Sc", "O", "O", "O", "O", "O", "O", "La", "La", "La", "La", "La", "La", "O", "O", "O", "O", "O", "O", "O", "O", "O", "O", "O", "O", "Sc", "Sc", "Sc", "Ag", "Ag", "Ag", "Ag", "Ag", "Ag", "Ag", "Ag", "Ag", "Ag", "Ag", "Ag", "Ag", "Ag", "Ag", "Ag", "Ag", "Ag", "Ag", "Ag", "Ag", "Ag", "Ag", "Ag", "Ag", "Ag", "Ag", "Ag", "Ag", "Ag", "Ag", "Ag", "Ag", "Ag", "Ag", "Ag", "Ag", "Ag", "Ag", "Ag", "Ag", "Ag", "Ag", "Ag", "Ag", "Ag", "Ag", "Ag", "Ag", "Ag", "Ag", "Ag", "Ag", "Ag", "Ag", "Ag"], "positions_angstrom": [[2.74, 2.979, 5.5], [2.74, 8.755, 5.5], [2.74, 14.53, 5.5], [1.393, 1.767, 5.837], [1.393, 7.543, 5.837], [1.393, 13.319, 5.837], [1.782, 4.508, 5.894], [1.782, 10.283, 5.894], [1.782, 16.059, 5.894], [2.696, 0.258, 7.429], [2.696, 6.034, 7.429], [2.696, 11.81, 7.429], [0.179, 3.242, 7.424], [0.179, 9.017, 7.424], [0.179, 14.793, 7.424], [3.546, 2.675, 7.278], [3.546, 8.45, 7.278], [3.546, 14.226, 7.278], [4.959, 5.476, 7.501], [4.959, 11.252, 7.501], [4.959, 17.028, 7.501], [1.659, 4.567, 9.017], [1.659, 10.343, 9.017], [1.659, 16.119, 9.017], [1.191, 1.709, 8.992], [1.191, 7.485, 8.992], [1.191, 13.261, 8.992], [2.867, 2.889, 9.463], [2.867, 8.665, 9.463], [2.867, 14.441, 9.463], [5.61, 0.015, 9.402], [5.61, 5.791, 9.402], [5.61, 11.566, 9.402], [3.99, 1.208, 9.883], [3.99, 6.984, 9.883], [3.99, 12.759, 9.883], [4.49, 4.072, 9.923], [4.49, 9.847, 9.923], [4.49, 15.623, 9.923], [2.88, 5.53, 11.47], [2.88, 11.305, 11.47], [2.88, 17.081, 11.47], [5.61, 2.636, 11.471], [5.61, 8.411, 11.471], [5.61, 14.187, 11.471], [2.289, 3.058, 11.447], [2.289, 8.834, 11.447], [2.289, 14.61, 11.447], [0.55, 0.185, 11.461], [0.55, 5.961, 11.461], [0.55, 11.737, 11.461], [4.507, 4.068, 13.063], [4.507, 9.844, 13.063], [4.507, 15.619, 13.063], [3.99, 1.18, 13.063], [3.99, 6.956, 13.063], [3.99, 12.732, 13.063], [0.0, 0.0, 13.481], [0.0, 5.776, 13.481], [0.0, 11.552, 13.481], [2.832, 2.888, 13.481], [2.832, 8.664, 13.481], [2.832, 14.439, 13.481], [1.148, 1.715, 13.891], [1.144, 7.492, 13.885], [1.146, 13.268, 13.889], [1.689, 4.605, 13.869], [1.688, 10.382, 13.87], [1.687, 16.157, 13.872], [2.771, 0.252, 15.504], [2.776, 6.019, 15.5], [2.77, 11.8, 15.501], [0.059, 3.129, 15.512], [0.051, 8.905, 15.504], [0.053, 14.687, 15.504], [3.4, 2.677, 15.502], [3.395, 8.446, 15.497], [3.394, 14.228, 15.494], [5.11, 5.57, 15.515], [5.106, 11.353, 15.506], [5.108, 17.136, 15.51], [1.649, 4.558, 16.996], [1.642, 10.342, 17.001], [1.642, 16.116, 17.001], [1.178, 1.656, 17.054], [1.168, 7.433, 17.034], [1.162, 13.215, 17.048], [2.794, 2.87, 17.581], [2.782, 8.637, 17.568], [2.789, 14.421, 17.561], [0.03, 17.322, 17.519], [0.046, 5.761, 17.528], [0.022, 11.54, 17.511], [4.024, 1.171, 18.009], [4.023, 6.942, 18.01], [4.012, 12.719, 17.982], [4.513, 4.082, 17.998], [4.494, 9.857, 17.955], [4.5, 15.637, 17.953], [3.049, 5.396, 19.636], [2.991, 11.181, 19.593], [3.008, 16.959, 19.61], [5.546, 2.603, 19.608], [5.524, 8.396, 19.568], [5.553, 14.178, 19.542], [2.142, 3.187, 19.472], [2.119, 8.971, 19.451], [2.14, 14.731, 19.454], [0.71, 0.188, 19.658], [0.759, 5.998, 19.634], [0.7, 11.77, 19.642], [4.691, 4.132, 21.121], [4.592, 9.936, 21.032], [4.578, 15.674, 21.042], [4.244, 1.112, 21.164], [4.282, 6.887, 21.144], [4.226, 12.715, 21.114], [5.613, 17.178, 21.487], [5.688, 5.688, 21.476], [5.602, 11.45, 21.471], [5.062, 3.784, 23.804], [7.893, 3.837, 23.798], [6.732, 6.352, 24.048], [5.484, 8.846, 23.753], [9.519, 6.344, 23.84], [8.308, 8.819, 23.814], [7.16, 11.296, 23.934], [6.013, 13.742, 23.813], [9.92, 11.384, 24.086], [8.702, 13.705, 22.819], [7.552, 16.125, 23.826], [6.387, 1.326, 23.953], [10.341, 16.114, 24.033], [9.166, 1.31, 23.571], [4.851, 2.181, 26.228], [7.73, 2.201, 26.273], [6.456, 4.637, 26.303], [5.26, 7.153, 26.302], [9.302, 4.669, 26.231], [8.126, 7.157, 26.338], [6.867, 9.602, 26.267], [5.7, 12.106, 26.351], [9.702, 9.611, 26.274], [8.5, 12.108, 26.359], [7.289, 14.563, 26.259], [6.079, 17.033, 26.335], [10.087, 14.518, 26.27], [8.901, 17.048, 26.267], [4.629, 0.559, 28.695], [7.461, 0.559, 28.695], [6.247, 3.035, 28.695], [5.033, 5.51, 28.695], [9.079, 3.035, 28.695], [7.866, 5.51, 28.695], [6.652, 7.985, 28.695], [5.438, 10.461, 28.695], [9.484, 7.985, 28.695], [8.27, 10.461, 28.695], [7.056, 12.936, 28.695], [5.842, 15.411, 28.695], [9.889, 12.936, 28.695], [8.675, 15.411, 28.695], [4.898, 3.86, 31.048], [7.731, 3.86, 31.048], [6.517, 6.335, 31.048], [5.303, 8.81, 31.048], [9.349, 6.335, 31.048], [8.135, 8.81, 31.048], [6.921, 11.286, 31.048], [5.708, 13.761, 31.048], [9.754, 11.286, 31.048], [8.54, 13.761, 31.048], [7.326, 16.236, 31.048], [6.112, 1.384, 31.048], [10.158, 16.236, 31.048], [8.944, 1.384, 31.048]]}, "structure_relaxed_by_DFT": {"cell_angstrom": [[5.665, 0.0, 0.0], [0.0, 17.327, 0.0], [0.0, 0.0, 36.548]], "elements": ["Sc", "Sc", "Sc", "O", "O", "O", "O", "O", "O", "La", "La", "La", "La", "La", "La", "O", "O", "O", "O", "O", "O", "O", "O", "O", "O", "O", "O", "Sc", "Sc", "Sc", "Sc", "Sc", "Sc", "O", "O", "O", "O", "O", "O", "La", "La", "La", "La", "La", "La", "O", "O", "O", "O", "O", "O", "O", "O", "O", "O", "O", "O", "Sc", "Sc", "Sc", "Sc", "Sc", "Sc", "O", "O", "O", "O", "O", "O", "La", "La", "La", "La", "La", "La", "O", "O", "O", "O", "O", "O", "O", "O", "O", "O", "O", "O", "Sc", "Sc", "Sc", "Sc", "Sc", "Sc", "O", "O", "O", "O", "O", "O", "La", "La", "La", "La", "La", "La", "O", "O", "O", "O", "O", "O", "O", "O", "O", "O", "O", "O", "Sc", "Sc", "Sc", "Ag", "Ag", "Ag", "Ag", "Ag", "Ag", "Ag", "Ag", "Ag", "Ag", "Ag", "Ag", "Ag", "Ag", "Ag", "Ag", "Ag", "Ag", "Ag", "Ag", "Ag", "Ag", "Ag", "Ag", "Ag", "Ag", "Ag", "Ag", "Ag", "Ag", "Ag", "Ag", "Ag", "Ag", "Ag", "Ag", "Ag", "Ag", "Ag", "Ag", "Ag", "Ag", "Ag", "Ag", "Ag", "Ag", "Ag", "Ag", "Ag", "Ag", "Ag", "Ag", "Ag", "Ag", "Ag", "Ag"], "positions_angstrom": [[2.74, 2.979, 5.5], [2.74, 8.755, 5.5], [2.74, 14.53, 5.5], [1.393, 1.767, 5.837], [1.393, 7.543, 5.837], [1.393, 13.319, 5.837], [1.782, 4.508, 5.894], [1.782, 10.283, 5.894], [1.782, 16.059, 5.894], [2.696, 0.258, 7.429], [2.696, 6.034, 7.429], [2.696, 11.81, 7.429], [0.179, 3.242, 7.424], [0.179, 9.017, 7.424], [0.179, 14.793, 7.424], [3.546, 2.675, 7.278], [3.546, 8.45, 7.278], [3.546, 14.226, 7.278], [4.959, 5.476, 7.501], [4.959, 11.252, 7.501], [4.959, 17.028, 7.501], [1.659, 4.567, 9.017], [1.659, 10.343, 9.017], [1.659, 16.119, 9.017], [1.191, 1.709, 8.992], [1.191, 7.485, 8.992], [1.191, 13.261, 8.992], [2.867, 2.889, 9.463], [2.867, 8.665, 9.463], [2.867, 14.441, 9.463], [5.61, 0.015, 9.402], [5.61, 5.791, 9.402], [5.61, 11.566, 9.402], [3.99, 1.208, 9.883], [3.99, 6.984, 9.883], [3.99, 12.759, 9.883], [4.49, 4.072, 9.923], [4.49, 9.847, 9.923], [4.49, 15.623, 9.923], [2.88, 5.53, 11.47], [2.88, 11.305, 11.47], [2.88, 17.081, 11.47], [5.61, 2.636, 11.471], [5.61, 8.411, 11.471], [5.61, 14.187, 11.471], [2.289, 3.058, 11.447], [2.289, 8.834, 11.447], [2.289, 14.61, 11.447], [0.55, 0.185, 11.461], [0.55, 5.961, 11.461], [0.55, 11.737, 11.461], [4.507, 4.068, 13.063], [4.507, 9.844, 13.063], [4.507, 15.619, 13.063], [3.99, 1.18, 13.063], [3.99, 6.956, 13.063], [3.99, 12.732, 13.063], [0.0, 0.0, 13.481], [0.0, 5.776, 13.481], [0.0, 11.552, 13.481], [2.832, 2.888, 13.481], [2.832, 8.664, 13.481], [2.832, 14.439, 13.481], [1.164, 1.7, 13.905], [1.163, 7.478, 13.898], [1.162, 13.255, 13.901], [1.672, 4.589, 13.883], [1.674, 10.366, 13.886], [1.672, 16.141, 13.893], [2.778, 0.244, 15.489], [2.783, 6.011, 15.478], [2.784, 11.791, 15.478], [0.06, 3.125, 15.488], [0.06, 8.897, 15.482], [0.055, 14.679, 15.481], [3.393, 2.692, 15.506], [3.395, 8.465, 15.504], [3.386, 14.244, 15.507], [5.121, 5.591, 15.515], [5.124, 11.367, 15.51], [5.122, 17.145, 15.512], [1.668, 4.565, 17.018], [1.681, 10.351, 17.035], [1.668, 16.12, 17.06], [1.168, 1.667, 17.087], [1.167, 7.448, 17.069], [1.154, 13.236, 17.084], [2.799, 2.865, 17.557], [2.804, 8.618, 17.55], [2.801, 14.403, 17.551], [0.035, 17.312, 17.492], [0.054, 5.755, 17.499], [0.045, 11.529, 17.488], [4.024, 1.158, 17.98], [4.033, 6.927, 17.998], [4.025, 12.703, 17.969], [4.511, 4.074, 17.981], [4.51, 9.846, 17.963], [4.496, 15.627, 17.945], [3.057, 5.387, 19.587], [3.02, 11.151, 19.532], [3.002, 16.972, 19.544], [5.577, 2.59, 19.546], [5.58, 8.374, 19.537], [5.582, 14.17, 19.486], [2.156, 3.168, 19.471], [2.164, 8.945, 19.464], [2.177, 14.681, 19.504], [0.689, 0.136, 19.61], [0.75, 5.964, 19.591], [0.724, 11.739, 19.576], [4.681, 4.086, 21.127], [4.692, 9.855, 21.142], [4.527, 15.636, 21.066], [4.253, 1.106, 21.14], [4.298, 6.858, 21.17], [4.25, 12.672, 21.093], [5.624, 17.145, 21.417], [5.724, 5.634, 21.409], [5.68, 11.442, 21.389], [4.834, 3.859, 23.572], [7.683, 3.971, 23.571], [6.653, 6.568, 23.83], [5.278, 9.076, 23.421], [9.416, 6.536, 23.517], [8.12, 8.992, 23.49], [7.021, 11.446, 23.812], [5.991, 13.897, 23.515], [9.711, 11.804, 23.739], [8.451, 14.133, 22.093], [7.386, 16.266, 23.636], [6.249, 1.467, 23.744], [10.126, 16.151, 23.783], [9.01, 1.405, 23.305], [4.72, 2.307, 25.963], [7.613, 2.338, 25.988], [6.318, 4.777, 25.996], [5.131, 7.307, 25.989], [9.176, 4.811, 25.92], [8.041, 7.303, 26.049], [6.734, 9.701, 25.978], [5.558, 12.216, 26.046], [9.574, 9.778, 25.868], [8.382, 12.234, 26.11], [7.174, 14.68, 25.987], [5.936, 17.138, 26.024], [9.977, 14.623, 26.0], [8.775, 17.177, 25.988], [4.542, 0.656, 28.363], [7.374, 0.656, 28.363], [6.16, 3.131, 28.363], [4.946, 5.607, 28.363], [8.993, 3.131, 28.363], [7.779, 5.607, 28.363], [6.565, 8.082, 28.363], [5.351, 10.557, 28.363], [9.397, 8.082, 28.363], [8.183, 10.557, 28.363], [6.97, 13.033, 28.363], [5.756, 15.508, 28.363], [9.802, 13.033, 28.363], [8.588, 15.508, 28.363], [4.812, 3.956, 30.716], [7.644, 3.956, 30.716], [6.43, 6.432, 30.716], [5.216, 8.907, 30.716], [9.262, 6.432, 30.716], [8.049, 8.907, 30.716], [6.835, 11.382, 30.716], [5.621, 13.858, 30.716], [9.667, 11.382, 30.716], [8.453, 13.858, 30.716], [7.239, 16.333, 30.716], [6.026, 1.481, 30.716], [10.072, 16.333, 30.716], [8.858, 1.481, 30.716]]}, "notes_on_the_results": {"warnings": ["The first layer has been pulled out of shape. For 1 of its 14 Ag, the nearest atom of the film's other layers is 4.14 Å away, against 2.83 Å as it was laid. Parting the film just behind that layer wasn't calculated.", "The film wasn't laid on the reconstruction whose surface energy is given, but on a costlier one. On the lower one its height, its structure and any barrier could differ a good deal."], "why_null": "Values of work_of_adhesion_J_per_m2, work_to_part_J_per_m2, work_to_part_before_sides_relax_J_per_m2, work_to_part_by_PET_MAD_J_per_m2, given_back_as_sides_relax_J_per_m2, contact_angle_degrees, electron_barrier_with_HSE06_edges_eV and barrier_range_over_the_middle_atoms_eV that aren't known to be sound are left out."}, "run_times": ["search of a film's placings with PET-MAD (176 atoms): 119 s on 16 vCPUs (AMD EPYC).", "r²SCAN+rVV10 relaxation of a slab, 5 runs (56 to 176 atoms): 109 to 2,525 s each on 16 vCPUs (AMD EPYC).", "r²SCAN+rVV10 levels of a slab (176 atoms): 335 s on 16 vCPUs (AMD EPYC)."]}